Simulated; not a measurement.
{"formula": "Pr5Si2O8(SeO3)3F", "space_group": "P-1", "property": "point defect", "of": {"defect": "P on Si's site", "site": ["Si", "2i", 0.1183, 0.7229, 0.3832]}, "method": {"name": "HSE06 supercell at one k-point, with the atoms held where r²SCAN left them after a search in PBEsol, and corrected for its size", "program": "VASP 6.6.1, with our DFT code for the band gap and the permittivities, and pydefect 0.10.1 for the correction"}, "notes": ["Charges from +1 to −1 were calculated, in a supercell of 112 atoms whose images lie 9.9 Å apart. There, at one mean-value k-point, away from Γ, VASP relaxed twelve defect structures with PBEsol, and then, with r²SCAN, the best at each charge that the defect held. A relaxation stops, often at its first step in the second functional, once it is predicted to gain under 4 meV more in the first or 8 meV in the second, and that gain is counted. One that runs out of steps may have up to 50 meV left. The size correction (after Kumagai and Oba) uses a static permittivity of 10.9 to 17.3 by axis. Of two sites it is on the one that is lowest at a charge of +1, by 0.23 eV in PBEsol. Its other charges were started only there, and on another site its levels may differ.", "Only the nearest neighbours are listed, so longer bonds may be left out.", "The remaining notes are on the crystal's structure and ground state.", "Pr is calculated as trivalent, with its 4f electrons held in the core, so their moment and levels are left out. Its PAW file is pslibrary's, regenerated with an added f projector that was set by agreement with VASP.", "Pr's filled 4f level can really lie above the anions' bands, and narrow the gap greatly.", "The gap in r²SCAN is usually too narrow, unless a real 4f level lies inside it."], "caution": "Some of these results are doubtful; see the notes after them.", "values": {"host_band_gap_eV": 5.58, "stable_charges": [1, -1], "transition_levels": [{"charges": "+1/-1", "above_valence_band_eV": 3.85, "below_conduction_band_eV": 1.73}]}, "structure": {"cell": {"a": 7.059, "b": 9.865, "c": 12.927, "alpha": 70.55, "beta": 76.87, "gamma": 69.47}, "sites": [["Pr", "2i", 0.0951, 0.1365, 0.3961], ["Pr", "2i", 0.298, 0.9738, 0.7365], ["Pr", "2i", 0.2983, 0.4185, 0.6228], ["Pr", "2i", 0.3107, 0.9197, 0.1441], ["Pr", "2i", 0.3524, 0.4701, 0.2605], ["Si", "2i", 0.1183, 0.7229, 0.3832], ["Si", "2i", 0.4779, 0.7941, 0.5287], ["Se", "2i", 0.0836, 0.6273, 0.8386], ["Se", "2i", 0.0869, 0.226, 0.8924], ["Se", "2i", 0.464, 0.2932, 0.0264], ["O", "2i", 0.0214, 0.9053, 0.3448], ["O", "2i", 0.0227, 0.0852, 0.8733], ["O", "2i", 0.0296, 0.6277, 0.3326], ["O", "2i", 0.0896, 0.6615, 0.5178], ["O", "2i", 0.0944, 0.8019, 0.7617], ["O", "2i", 0.0961, 0.3772, 0.2289], ["O", "2i", 0.143, 0.1614, 0.0221], ["O", "2i", 0.2456, 0.905, 0.526], ["O", "2i", 0.293, 0.5151, 0.78], ["O", "2i", 0.3224, 0.1947, 0.8112], ["O", "2i", 0.3542, 0.6904, 0.3185], ["O", "2i", 0.3626, 0.6732, 0.0881], ["O", "2i", 0.3778, 0.1703, 0.587], ["O", "2i", 0.4284, 0.1968, 0.3692], ["O", "2i", 0.4388, 0.692, 0.8711], ["O", "2i", 0.4537, 0.8987, 0.9499], ["O", "2i", 0.4916, 0.3879, 0.4418], ["F", "2i", 0.3468, 0.0482, 0.2565]], "relaxed_in": "r²SCAN", "starting_structure": "a calculated one from the Materials Project"}, "ground_state": {"method": "r²SCAN", "program": "our DFT code", "energy_above_hull_meV_per_atom": 0, "magnetic_order_without_4f_moments": "none"}, "notes_on_the_results": {"notes": ["VASP then ran HSE06 on three of the defect's structures and on the perfect cell, with the atoms held. Those are the states that were stable in r²SCAN or might become so, and the hybrid hasn't tested any other charge. The valence-band top is the perfect cell's highest level, moved by r²SCAN's step from its k-point to the true top, and the gap of 5.6 eV is HSE06's by our DFT code. The 4f electrons of Pr are held in the core, so any band edge, level or trapping that they would bring is left out.", "As the Fermi level rises through the gap, the defect's charge goes from +1 to −1. (+1/−1) lies 3.85 eV above the valence-band top and 1.73 eV below the conduction-band bottom. It takes more than one electron at once (negative U), and there the charge 0 lies 0.57 eV higher.", "Counting from the valence-band top, the study from r²SCAN's energies, in the same gap, has (+1/0) at 3.73 eV; (0/−1) at 3.89 eV. That study's energy at a charge of 0 isn't plain r²SCAN's, whose self-interaction tends to spread a carrier. The trapped electron's energy is taken from its orbital, as calculated in the same structure without that carrier.", "At a charge of +1, it has 4 O at 1.53 to 1.56 Å, where Si had 4 O at 1.63 to 1.66 Å. At a charge of −1, it has 4 O at 1.53 to 1.56 Å, where Si had 4 O at 1.63 to 1.66 Å, and one O atom has moved 0.8 Å off its site.", "At a charge of −1, HSE06 leaves a force of 0.8 eV/Å, net of any in the perfect cell, on an atom, so that state might gain up to some tenths of an eV by relaxing. With self-interaction taken out, the study in r²SCAN traps an electron 1.85 eV from the conduction-band bottom, at a charge of 0. Methods can differ by half an eV or more on such a carrier, even on one structure.", "HSE06 often makes so wide a gap too narrow, by a few tenths of an eV or, in the widest, by over 2 eV, so levels may lie further from one edge or both than is given, and one just inside the true gap may be missed."], "on_the_method": {"known_error": "Twenty donors' levels were 0.13 eV from measured ones on average, but the eight deeper than 0.1 eV were 0.3 off and the worst 1.2."}}, "run_times": {"this_property": ["Our DFT code, r²SCAN single point (56 atoms, 18 k-points): 17 s on 16 vCPUs (AMD EPYC).", "Our DFT code, HSE06 single point with band energies (56 atoms, 8 k-points, bands at 5 k-points): 8.6 min on 32 vCPUs (AMD EPYC).", "Our DFT code, r²SCAN single point with band energies (56 atoms, 24 k-points, bands at 4 k-points): 16 s on 16 vCPUs (AMD EPYC).", "Our DFT code, r²SCAN DFPT Γ-point phonons, permittivity and Born charges with their ground state (56 atoms, 18 k-points, 32-point k-mesh for the field's response in a reduced basis): 3.9 h on 16 vCPUs (AMD EPYC).", "pydefect, finite-size charge corrections, 21 runs: 2 to 7 s each on 4 vCPUs (AMD EPYC), summing to 67 s.", "Its runs, timed or not, include those on the perfect crystal, and the semilocal search for the defect's structures."]}}